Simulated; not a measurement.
{"title": "GeH₂(g) + Cl* → GeH₂Cl*, at a surface Ge atom next to Ge on Cl-covered Si(001)-2×1", "sort": "insertion in a surface bond", "process": "epitaxy on Si from the vapour, or its doping, pretreatment or contamination", "equation": "GeH₂(g) + Cl* → GeH₂Cl*", "surface": "Cl-covered Si(001)-2×1: rows of dimers, eight to a cell. Each dangling bond bears Cl. The site is the two atoms of one dimer (Ge and Ge), which each bear Cl. The step takes place at the first of those two atoms. In the equation, * marks a group on the surface.", "molecules": ["germylene"], "series": [{"series": "insertion in a surface bond, as the reaction changes (crystal: Si; face: (001)-2×1; cover of the other sites: Cl; at a surface Ge atom next to Ge)", "what_changes": "the reaction", "here": "GeH₂(g) + Cl* → GeH₂Cl*"}, {"series": "insertion in a surface bond, as the site's atoms change (reaction: GeH₂(g) + Cl* → GeH₂Cl*; crystal: Si; face: (001)-2×1; cover of the other sites: Cl)", "what_changes": "the site's atoms", "here": "at a surface Ge atom next to Ge"}], "method": {"slab": "The slab has 7 atomic layers, and was built at the bulk's r²SCAN+rVV10 lattice constants. Its lowest two layers are held, as is the underside's ending of H. The top's reconstruction and cover were chosen, and weren't tested against others. For this record DFT relaxed all but the 64 held atoms of the slab's 160 (Ge₂Si₁₁₀H₃₂Cl₁₆), in a periodic cell of 15.37 by 15.37 Å at 90° (2.36 nm²) that is 27.5 Å high.", "dft": "Plane-wave PAW DFT in our DFT code, with a cutoff of 510 eV (around which the plane waves fade out), the single k-point (0.25, 0.25), Gaussian smearing of 0.02 eV and a dipole correction. Each gas is one molecule in a box, at the same cutoff. Structures were converged on r²SCAN+rVV10's own forces, to 0.03 eV/Å unless a doubt says otherwise, by our optimiser, in which a learned potential only chooses the next point. Each energy is then a single point with a search for lower electronic states, magnetic ones included. The values in HSE06-D3(BJ), rev-vdW-DF2, RPBE and ωB97M-V are such single points on r²SCAN+rVV10's structures, and not those methods' own minima or saddles. RPBE has no dispersion term, so can put a state that dispersion binds, as it does a large adsorbed molecule, far too high.", "search": "Paths were searched with the potential PET-MAD (PET-MAD-S 1.6, learned from r²SCAN without spin), with D3(BJ) added. From 1 choice of reacting atoms it relaxed 99 poses with the bonds half made, tried to climb from 5 of them to saddles, and drove the bonds from 10 other starts, and found 10 paths, repeats included. 3 of the lowest paths were then tried in DFT. The record gives one that runs downhill from the gas if there is one, and otherwise the lowest, preferring those without side reactions. Each saddle has a negative curvature in DFT, and was followed down on both sides. A lower path, or another reaction altogether, may exist. Any barrier between the gas and the path's start wasn't searched for in DFT.", "clusters": "A value “on a cluster” is the slab's in ωB97M-V, plus the named method's less ωB97M-V's on H10Cl2Ge3Si2, which is cut from each structure around the reacting atoms, with H on its 8 cut bonds. A gas is its own cluster. Those runs are our DFT code's, all-electron and scalar-relativistic, with the functionals in x2c-TZVPPall with added diffuse functions, and with no counterpoise correction. CCSD(T) is on restricted Hartree–Fock orbitals, with a frozen core and frozen natural orbitals, in x2c-TZVPPall, and MP2 adds the step to x2c-QZVPPall with diffuse functions, without extrapolating. Whatever the cluster leaves out, such as most of a molecule's binding by dispersion, stays the hybrid's. As a test of the cut, the change from r²SCAN+rVV10 to ωB97M-V in the reaction energy differs by 0.06 eV between cluster and slab, or 3% of that value.", "zero_point_terms": "They are harmonic, from the vibrations of 8 atoms at and around the reacting bonds, with all the others held. Each is for r²SCAN+rVV10's own states, and needn't suit a method whose value is between others. ", "warnings": "The optimiser's points go through the program's interface for dynamics, which can warn of a trajectory's energy whenever the search jumps to an unrelated structure. A real change of electronic state at a given structure shows against its single point, and is then listed as a doubt."}, "known_errors": ["This sort of step hasn't been checked against measurements. Where 17 of our saddles' energies from the gas were set against experiments, mostly for small molecules on silicon and metals, r²SCAN+rVV10 was off by 0.38 eV on average (70% of their mean size), and too low in 16. On the same structures the error was 0.30 eV (55%) in rev-vdW-DF2, 0.28 eV (51%) in RPBE.", "In 94 random steps of this kind, a second search with two to four times the tries found a path more than 0.1 eV lower, or one with no barrier, in 6, where barriers averaged 1.0 eV. Six slower ones hadn't ended, and neither search can find a mechanism that wasn't among its routes.", "On our structures, mostly of non-metals, VASP's single points repeated 133 of r²SCAN+rVV10's barriers to 0.008 eV on average (1% of their mean size), and 159 reaction energies to 0.012 eV (1%). A finer k-mesh moved such values by under 0.01 eV on average (under 1%), and by 0.17 eV at most.", "Energies are electronic ones, extrapolated to no smearing, with no zero-point, thermal or entropy terms and no spin–orbit coupling. They hold for this slab and coverage, and the slab's size wasn't varied for this case."], "doubts": ["Some of these results are doubtful; see the notes after them."], "reacting_bonds": {"site_and_mechanism": "the Ge atom enters the Ge–Cl bond", "bonds_to_form": ["Ge161–Ge11", "Ge161–Cl159"], "bonds_to_break": ["Ge11–Cl159"]}, "outcome": "One saddle was found on the path.", "values": [{"quantity": "barrier", "definition": "The energy of the saddle less that of the path's start.", "eV": {"r²SCAN+rVV10": 0.04, "CCSD(T) on a cluster": 0.11, "HSE06-D3(BJ)": 0.07, "rev-vdW-DF2": 0.02, "RPBE": 0.04, "ωB97M-V": 0.11}, "agreement": "The slab's 4 methods with dispersion span 0.09 eV.", "zero_point_term_to_add_eV": {"r²SCAN+rVV10": -0.01}}, {"quantity": "saddle's energy from the gas", "definition": "The energy of the saddle less that of the reactants apart. It's negative where the saddle lies below the gas's level.", "eV": {"r²SCAN+rVV10": -0.55, "CCSD(T) on a cluster": -0.33, "HSE06-D3(BJ)": -0.57, "rev-vdW-DF2": -0.49, "RPBE": 0.23, "ωB97M-V": -0.36}, "agreement": "The slab's 4 methods with dispersion agree on the sign, and span 0.21 eV, or 38% of r²SCAN+rVV10's value. RPBE, without dispersion, has the opposite sign to r²SCAN+rVV10.", "zero_point_term_to_add_eV": {"r²SCAN+rVV10": 0.1}}, {"quantity": "reverse barrier", "definition": "The energy of the saddle less that of the path's end.", "eV": {"r²SCAN+rVV10": 1.8, "CCSD(T) on a cluster": 1.9, "HSE06-D3(BJ)": 1.79, "rev-vdW-DF2": 1.55, "RPBE": 1.83, "ωB97M-V": 1.78}, "agreement": "The slab's 4 methods with dispersion span 0.25 eV, or 14% of r²SCAN+rVV10's value.", "zero_point_term_to_add_eV": {"r²SCAN+rVV10": -0.06}}, {"quantity": "largest rise", "definition": "Each method's own largest rise from one state to a later one, between the reactants and the products, among the states that it calculated. In r²SCAN+rVV10 it's from the path's start to the saddle.", "eV": {"r²SCAN+rVV10": 0.04, "CCSD(T) on a cluster": 0.11, "HSE06-D3(BJ)": 0.07, "rev-vdW-DF2": 0.02, "RPBE": 0.23, "ωB97M-V": 0.11}, "agreement": "The slab's 4 methods with dispersion span 0.09 eV.", "zero_point_term_to_add_eV": {"r²SCAN+rVV10": -0.01}}, {"quantity": "adsorption energy", "definition": "The energy of the path's start less that of the reactants apart. It's negative where the gas binds, before it reacts. Only places near the reacting sites were searched.", "eV": {"r²SCAN+rVV10": -0.59, "CCSD(T) on a cluster": -0.44, "HSE06-D3(BJ)": -0.63, "rev-vdW-DF2": -0.51, "RPBE": 0.19, "ωB97M-V": -0.47}, "agreement": "The slab's 4 methods with dispersion agree on the sign, and span 0.16 eV, or 27% of r²SCAN+rVV10's value. RPBE, without dispersion, has the opposite sign to r²SCAN+rVV10.", "zero_point_term_to_add_eV": {"r²SCAN+rVV10": 0.11}}, {"quantity": "reaction energy", "definition": "The energy of the path's end less that of the reactants apart. It's negative where the step releases energy. The product is the minimum in which this path ends, and may not be the lowest.", "eV": {"r²SCAN+rVV10": -2.35, "CCSD(T) on a cluster": -2.23, "HSE06-D3(BJ)": -2.36, "rev-vdW-DF2": -2.04, "RPBE": -1.6, "ωB97M-V": -2.13}, "agreement": "The slab's 4 methods with dispersion agree on the sign, and span 0.32 eV, or 14% of r²SCAN+rVV10's value. RPBE, without dispersion, has the same sign as r²SCAN+rVV10.", "zero_point_term_to_add_eV": {"r²SCAN+rVV10": 0.16}}], "rate_constants": {"about": "log₁₀ of rates in s⁻¹ over one saddle at one site, by harmonic transition-state theory. Each takes its method's energies, and r²SCAN+rVV10's quantum vibrations of the atoms that the zero-point terms cover, with those under 50 cm⁻¹ raised to that. The spread is that of the methods with dispersion. It isn't the whole error, since tunnelling, other paths, anharmonic motion and the other atoms' entropy are left out. None is given where a barrier is too low for the theory, or from a molecule that the method binds by under 3kT. They haven't been checked against measurements, and aren't rates of growth or etching.", "tables": [{"of": "From the gas over the saddle. It's for a free site and an ideal gas at 1 Torr, and holds while adsorbed molecules mostly desorb again. None is given where they would mostly fill the site. ", "rates": [{"celsius": 400, "log10_per_second": {"r²SCAN+rVV10": null, "CCSD(T) on a cluster": 3.0, "HSE06-D3(BJ)": null, "rev-vdW-DF2": 4.3, "RPBE": -1.1, "ωB97M-V": 3.3}}, {"celsius": 600, "log10_per_second": {"r²SCAN+rVV10": 4.0, "CCSD(T) on a cluster": 2.7, "HSE06-D3(BJ)": 4.1, "rev-vdW-DF2": 3.7, "RPBE": -0.5, "ωB97M-V": 2.9}, "spread_in_decades": 1.4}, {"celsius": 800, "log10_per_second": {"r²SCAN+rVV10": 3.6, "CCSD(T) on a cluster": 2.6, "HSE06-D3(BJ)": 3.7, "rev-vdW-DF2": 3.3, "RPBE": 0.0, "ωB97M-V": 2.7}, "spread_in_decades": 1.1}, {"celsius": 1000, "log10_per_second": {"r²SCAN+rVV10": 3.4, "CCSD(T) on a cluster": 2.5, "HSE06-D3(BJ)": 3.5, "rev-vdW-DF2": 3.1, "RPBE": 0.3, "ωB97M-V": 2.6}, "spread_in_decades": 1.0}]}, {"of": "From the path's start over the saddle. The molecule can desorb instead, so this doesn't rank gases by how readily they react.", "rates": [{"celsius": 400, "log10_per_second": {"r²SCAN+rVV10": null, "CCSD(T) on a cluster": 11.5, "HSE06-D3(BJ)": 11.8, "rev-vdW-DF2": null, "RPBE": null, "ωB97M-V": 11.5}}, {"celsius": 600, "log10_per_second": {"r²SCAN+rVV10": null, "CCSD(T) on a cluster": 11.7, "HSE06-D3(BJ)": 12.0, "rev-vdW-DF2": null, "RPBE": null, "ωB97M-V": 11.7}}, {"celsius": 800, "log10_per_second": {"r²SCAN+rVV10": null, "CCSD(T) on a cluster": 11.8, "HSE06-D3(BJ)": 12.0, "rev-vdW-DF2": null, "RPBE": null, "ωB97M-V": 11.8}}, {"celsius": 1000, "log10_per_second": {"r²SCAN+rVV10": null, "CCSD(T) on a cluster": 11.9, "HSE06-D3(BJ)": 12.1, "rev-vdW-DF2": null, "RPBE": null, "ωB97M-V": 11.9}}]}, {"of": "Backwards from the path's end over the saddle. ", "rates": [{"celsius": 400, "log10_per_second": {"r²SCAN+rVV10": -0.4, "CCSD(T) on a cluster": -1.1, "HSE06-D3(BJ)": -0.3, "rev-vdW-DF2": 1.5, "RPBE": -0.6, "ωB97M-V": -0.2}, "spread_in_decades": 2.6}, {"celsius": 600, "log10_per_second": {"r²SCAN+rVV10": 2.7, "CCSD(T) on a cluster": 2.1, "HSE06-D3(BJ)": 2.7, "rev-vdW-DF2": 4.1, "RPBE": 2.5, "ωB97M-V": 2.8}, "spread_in_decades": 2.0}, {"celsius": 800, "log10_per_second": {"r²SCAN+rVV10": 4.6, "CCSD(T) on a cluster": 4.1, "HSE06-D3(BJ)": 4.6, "rev-vdW-DF2": 5.8, "RPBE": 4.5, "ωB97M-V": 4.7}, "spread_in_decades": 1.7}, {"celsius": 1000, "log10_per_second": {"r²SCAN+rVV10": 5.9, "CCSD(T) on a cluster": 5.5, "HSE06-D3(BJ)": 5.9, "rev-vdW-DF2": 6.9, "RPBE": 5.8, "ωB97M-V": 6.0}, "spread_in_decades": 1.4}]}]}, "states": {"about": "All of these are r²SCAN+rVV10's, unless a key names another method. An atom's number is its place in the cell, and a bonded neighbour is any atom within about 1.3 times the sum of the covalent radii, which at a saddle can be a mere contact. Energies count from the surface before the step, with any arriving gas far away. An imaginary wavenumber is from DFT's curvature along a direction that the optimiser's model gave, so its size is a lower limit. Stiff vibrations are the harmonic ones above 1300 cm⁻¹, of the atoms around the reacting bonds alone. Bader's charges are left out where their basins were doubtful, and on a slab with covalent bonds between like atoms, where their signs can mislead. Löwdin's are on another scale, and are too positive by the electrons that their orbitals miss, as their mean shows. A slab's gap and edges are those of the whole thin slab at its k-points, surface states and underside included, so they aren't the material's own. Those points omit Γ, so they can overstate even the slab's gap, and serve only to compare states. Where a molecule has no bound empty level, its LUMO is a state of its box. The dipole is the whole cell's, and is positive where its positive end is on top.", "in_order": [{"state": "the surface before the step", "is": "a minimum", "lengths_Å": {"Ge11–Cl159": 2.16}, "bonded_neighbours_Å": {"Ge11": "Cl159 2.16, Si23 2.40, Si27 2.40, Ge12 2.50", "Cl159": "Ge11 2.16"}, "loewdin_charges_e": {"Ge11": 0.28, "Cl159": -0.21, "mean of all atoms": 0.04}, "gap_eV": {"r²SCAN+rVV10": 1.85, "HSE06-D3(BJ)": 2.32}, "band_edges_from_the_vacuum_eV": {"r²SCAN+rVV10": {"highest_filled": -6.45, "lowest_empty": -4.6}, "HSE06-D3(BJ)": {"highest_filled": -6.78, "lowest_empty": -4.47}}, "dipole_e_Å": -1.29}, {"state": "the arriving gas", "is": "a molecule of GeH₂", "stiff_vibrations_per_cm": [1905, 1916], "bonded_neighbours_Å": {"Ge161": "H162 1.59, H163 1.59"}, "loewdin_charges_e": {"Ge161": 0.25, "mean of all atoms": 0.04}, "homo_lumo_gap_eV": {"r²SCAN+rVV10": 2.47, "HSE06-D3(BJ)": 3.18}}, {"state": "the path's start", "is": "a minimum", "energy_eV": -0.59, "lengths_Å": {"Ge161–Ge11": 3.61, "Ge161–Cl159": 3.51, "Ge11–Cl159": 2.16}, "stiff_vibrations_per_cm": [1962, 1984], "bonded_neighbours_Å": {"Ge11": "Cl159 2.16, Si27 2.38, Si23 2.39, Ge12 2.52", "Cl159": "Ge11 2.16", "Ge161": "H163 1.56, H162 1.56, Cl160 2.53"}, "loewdin_charges_e": {"Ge11": 0.28, "Cl159": -0.21, "Ge161": 0.09, "mean of all atoms": 0.04}, "gap_eV": {"r²SCAN+rVV10": 1.38, "HSE06-D3(BJ)": 1.81}, "dipole_e_Å": -1.27, "other_bonds_since_the_reactants": "Cl160–Ge161 formed"}, {"state": "the saddle", "is": "a saddle", "energy_eV": -0.55, "lengths_Å": {"Ge161–Ge11": 3.16, "Ge161–Cl159": 3.33, "Ge11–Cl159": 2.2}, "angles_deg": {"Cl159–Ge11–Ge161": 74, "Ge11–Cl159–Ge161": 66}, "imaginary_wavenumber_per_cm": 49, "stiff_vibrations_per_cm": [1960, 1991], "bonded_neighbours_Å": {"Ge11": "Cl159 2.20, Si23 2.38, Si27 2.41, Ge12 2.53", "Cl159": "Ge11 2.20", "Ge161": "H163 1.56, H162 1.56, Cl160 2.51"}, "loewdin_charges_e": {"Ge11": 0.28, "Cl159": -0.23, "Ge161": 0.13, "mean of all atoms": 0.04}, "gap_eV": {"r²SCAN+rVV10": 1.36, "HSE06-D3(BJ)": 1.76}, "dipole_e_Å": -1.23, "other_bonds_since_the_reactants": "Cl160–Ge161 formed"}, {"state": "the path's end", "is": "a minimum", "energy_eV": -2.35, "lengths_Å": {"Ge161–Ge11": 2.45, "Ge161–Cl159": 2.15, "Ge11–Cl159": 3.91}, "stiff_vibrations_per_cm": [2145, 2173], "bonded_neighbours_Å": {"Ge11": "Si23 2.41, Si27 2.41, Ge161 2.45, Ge12 2.52", "Cl159": "Ge161 2.15", "Ge161": "H162 1.52, H163 1.52, Cl159 2.15, Ge11 2.45"}, "loewdin_charges_e": {"Ge11": -0.07, "Cl159": -0.25, "Ge161": 0.54, "mean of all atoms": 0.04}, "gap_eV": {"r²SCAN+rVV10": 1.86, "HSE06-D3(BJ)": 2.32}, "dipole_e_Å": -1.22}]}, "structures": {"about": "Positions in Å of the reacting groups and the atoms that hold them, with the vacuum along +z. The slab is periodic in its plane, so two bonded atoms may be printed a cell apart. The minima and saddles are r²SCAN+rVV10's.", "the path's start": "Ge11 8.28 7.71 14.97; Ge12 10.80 7.71 14.98; Si23 7.78 5.70 13.80; Si27 7.77 9.68 13.72; Cl159 7.11 7.87 16.78; Cl160 11.64 7.79 17.05; Ge161 9.95 6.03 17.70; H162 10.90 5.41 18.77; H163 9.24 7.05 18.65", "the saddle": "Ge11 8.28 7.65 15.04; Ge12 10.81 7.73 14.95; Si23 7.77 5.70 13.78; Si27 7.79 9.63 13.74; Cl159 6.75 7.92 16.59; Cl160 11.62 7.67 17.04; Ge161 9.53 6.43 17.68; H162 10.22 5.52 18.74; H163 9.11 7.60 18.62", "the path's end": "Ge11 8.35 7.67 15.14; Ge12 10.86 7.69 14.93; Si23 7.79 5.76 13.80; Si27 7.78 9.61 13.81; Cl159 6.53 7.12 18.56; Cl160 11.80 7.73 16.90; Ge161 8.40 7.52 17.58; H162 9.29 6.33 17.89; H163 8.92 8.84 18.14"}, "notes_on_the_results": {"doubts": ["One of the potential's lowest adsorbed complexes reacted as DFT relaxed it, by this step or another, so there may be a way with no barrier, or a deeper well before the saddle."]}, "run_times": ["relaxations with the learned potential PET-MAD and D3(BJ) (160 atoms): 29 s on 8 vCPUs (AMD EPYC).", "search for the step's paths with the learned potential PET-MAD and D3(BJ) (163 atoms): 1,262 s on 16 vCPUs (AMD EPYC).", "r²SCAN+rVV10 relaxation in our DFT code, with the learned potential PET-MAD choosing the steps, 4 runs (160 to 163 atoms): 53 to 185 s each on 16 vCPUs (AMD EPYC).", "r²SCAN+rVV10 single point in our DFT code, with a search for lower electronic states, 7 runs (160 to 163 atoms): 116 to 310 s each on 16 vCPUs (AMD EPYC, Intel Xeon).", "r²SCAN+rVV10 relaxation of a molecule in our DFT code, with the learned potential PET-MAD choosing the steps (3 atoms): 18 s on 8 vCPUs (AMD EPYC).", "r²SCAN+rVV10 single point of a molecule in our DFT code, with a search for lower electronic states (3 atoms): 21 s on 8 vCPUs (AMD EPYC).", "r²SCAN+rVV10 search for saddles and their ends in our DFT code, with the learned potential PET-MAD choosing the steps (163 atoms): 933 s on 16 vCPUs (AMD EPYC).", "rev-vdW-DF2 single point of a molecule in our DFT code, with a search for lower electronic states (3 atoms): 18 s on 8 vCPUs (AMD EPYC).", "RPBE single point of a molecule in our DFT code, with a search for lower electronic states (3 atoms): 14 s on 8 vCPUs (AMD EPYC).", "HSE06-D3(BJ) single point of a molecule in our DFT code, with a search for lower electronic states (3 atoms): 18 s on 8 vCPUs (AMD EPYC).", "ωB97M-V single point of a molecule in our DFT code, with a search for lower electronic states (3 atoms): 42 s on 8 vCPUs (AMD EPYC).", "rev-vdW-DF2 single point in our DFT code, with a search for lower electronic states (160 atoms): 111 s on 16 vCPUs (AMD EPYC).", "RPBE single point in our DFT code, with a search for lower electronic states (160 atoms): 87 s on 16 vCPUs (AMD EPYC).", "HSE06-D3(BJ) single point in our DFT code, with a search for lower electronic states (160 atoms): 21 s on one H200.", "ωB97M-V single point in our DFT code, with a search for lower electronic states (160 atoms): 74 s on one H200.", "rev-vdW-DF2 single points on 3 structures in our DFT code, with a search for lower electronic states (163 atoms): 225 s on 16 vCPUs (AMD EPYC).", "RPBE single points on 3 structures in our DFT code, with a search for lower electronic states (163 atoms): 174 s on 16 vCPUs (AMD EPYC).", "HSE06-D3(BJ) single points on 3 structures in our DFT code, with a search for lower electronic states (163 atoms): 72 s on one H200.", "ωB97M-V single points on 3 structures in our DFT code, with a search for lower electronic states (163 atoms): 213 s on one H200.", "r²SCAN+rVV10 force constants by finite differences in our DFT code, 4 runs (160 to 163 atoms): 524 to 1,023 s each on 16 vCPUs (AMD EPYC).", "r²SCAN+rVV10 force constants by finite differences in our DFT code (3 atoms): 59 s on 8 vCPUs (Intel Xeon).", "single points of a molecule or a capped cluster in HSE06-D3(BJ), ωB97M-V, r²SCAN+rVV10, in a triple-zeta basis, in our DFT code, 5 runs (3 to 17 atoms): 6 to 48 s each on 8 vCPUs (AMD EPYC, Intel Xeon).", "CCSD(T) of a molecule or a capped cluster in a triple-zeta basis, with MP2 in a quadruple-zeta one, in our DFT code (14 atoms): 66 s on 16 vCPUs (Intel Xeon).", "CCSD(T) of a molecule or a capped cluster in a triple-zeta basis, with MP2 in a quadruple-zeta one, in our DFT code (3 atoms): 8 s on 8 vCPUs (Intel Xeon).", "CCSD(T) of a molecule or a capped cluster in a triple-zeta basis, with MP2 in a quadruple-zeta one, in our DFT code, 3 runs (17 atoms): 53 to 169 s each on 32 vCPUs (AMD EPYC)."]}